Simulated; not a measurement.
{"formula": "Rb4Ge(P2S6)2", "space_group": "C2/c", "property": "the gap and the moments in a hybrid functional", "method": {"name": "a hybrid functional, starting from the crystal as relaxed in r²SCAN+rVV10", "program": "dft", "settings": {"hybrid": "r2SCANh"}, "run_in": "r²SCANh", "as_run": ["The DFT code calculated the crystal as relaxed in r²SCAN+rVV10, with no atom moved, in r²SCANh, which has 10% exact exchange at every range, with the rest of exchange and correlation from r²SCAN."], "in_general": "Bands and any moments are made self-consistent in the hybrid from the ground state's magnetic order, with atoms held and without spin–orbit coupling. The less a crystal screens, the more exact exchange it needs. In our tests against 125 nonmagnetic solids' measured gaps, HSE06 was mostly nearer where PBE0 gave under 5 eV, which averaged 0.5 too wide. PBE0 was nearer above. Beyond 6.5 eV both fell short. The DFT code gives the levels and the moments, and our own scripts find the band edges among them."}, "notes": ["The DFT code calculated the crystal as relaxed in r²SCAN+rVV10, with no atom moved, in r²SCANh, which has 10% exact exchange at every range, with the rest of exchange and correlation from r²SCAN."], "structure": {"cell": {"a": 12.175, "b": 7.989, "c": 23.532, "beta": 100.16}, "sites": [["Rb", "8f", 0.0913, 0.0756, 0.1874], ["Rb", "8f", 0.1873, 0.4783, 0.5479], ["Ge", "4e", 0, 0.5268, 0.25], ["P", "8f", 0.0913, 0.2959, 0.8726], ["P", "8f", 0.1483, 0.4357, 0.3843], ["S", "8f", 0.0442, 0.2997, 0.4204], ["S", "8f", 0.0693, 0.3414, 0.6809], ["S", "8f", 0.0705, 0.2141, 0.9484], ["S", "8f", 0.1425, 0.3686, 0.2936], ["S", "8f", 0.1843, 0.1656, 0.8267], ["S", "8f", 0.1938, 0.0624, 0.5779]], "relaxed_in": "r²SCAN+rVV10", "starting_structure": "a measured one from the Crystallography Open Database"}, "values": {"band_gap_by_r²SCANh_in_eV": 3.09}, "notes_on_the_results": {"notes": ["Band gap (r²SCANh): 3.09 eV, indirect, from a point near k = (0.48, 0, −0.48) to a point near k = (0, 0.08, 0). At their nearest, the two edges' k-points lie 0.27 Å⁻¹ apart. The least direct gap is 3.12 eV, at Γ. r²SCAN+rVV10's own gap is 2.44 eV, and its least direct gap is 2.46 eV. Here k is in the reciprocal axes of the conventional cell."]}, "run_times": {"this_calculation": ["r²SCANh single point with band energies (42 atoms, 9 k-points, bands at 7 k-points): 47 s on 32 vCPUs (AMD EPYC)."]}}